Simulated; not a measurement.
{"material": "amorphous Hf₅₉Zr₄₁ oxynitride with 27% N", "family": "amorphous high-κ oxides", "design": {"base": "Zr", "second": "Hf", "second_percent": 59, "third": null, "third_percent": 0, "fourth": null, "fourth_percent": 0, "nitrogen": 27}, "nominal_atomic_percent": {"Hf": 21.36, "N": 17.22, "O": 46.57, "Zr": 14.84}, "method": "One cell of this glass, which learned potentials quenched from the melt and DFT then relaxed. One cell's values scatter about the glass's. Springs kept the hot anions from pairing. So fast a quench leaves more disorder than a real glass has, and the composition may really crystallise or unmix. VASP then calculated the cells in r²SCAN+rVV10 at one k-point, without spin. A cell counts as relaxed if no force is over 0.15 eV/Å. A learned potential proposes how the ions follow a strain or a field, and directions in which it slides are pinned. That can leave one cell's modulus a fifth too high. The moduli are Voigt's averages, an upper bound. Neighbours are counted within 1.32 times the cation's usual distance to its three nearest anions, and their means are over the cations. The mean bond length averages each kind of bond's median. The formation energy is from the elements' crystals and molecules, whose runs had their own cutoff and k-meshes, with no correction. The electrons' responses are plain r²SCAN's. The spectrum is of independent electrons on a finer mesh, with the empty bands raised by HSE06's shift. Tauc's line is fitted where α is 30,000 to 200,000 per cm, and no gap is given where it ends well below the cells' lowest transitions. The index is at 633 nm, from ε∞ in a finite field, with that spectrum's dispersion.", "check_against_measurements": {"summary": "Against measurements on dense films and bulk glasses of oxides and oxynitrides, this method's mean error, and its root-mean-square error in a change, were: density 1% low and 5% (45 cases); Young's modulus 18% low and 21% (29 cases); index 1% high and 3% (34 cases); dielectric constant κ 3% low and 37% (76 cases); Tauc gap 13% low and 23% (31 cases, and 1 with no value). Over amorphous materials of all sorts, they were 1% high and 2% for 50 bond lengths, and 1% high and 13% for 53 coordination numbers. No formation energy or thermal conductivity was compared.", "properties": {"density": {"bar": "met", "least_change_taken_as_resolved": "12%"}, "Young's modulus": {"bar": "missed, with an error in a change of 21% (23% among films), against a bar of 11% and 64% for predicting no change", "least_change_taken_as_resolved": "26%"}, "refractive index": {"bar": "missed, with an error in a change of 4.1% among films, against a bar of 3.5% and 19% for predicting no change", "least_change_taken_as_resolved": "7%"}, "dielectric constant κ": {"bar": "missed, with an error in a change of 37% (45% among films), against a bar of 15% and 90% for predicting no change", "least_change_taken_as_resolved": "57%"}, "Tauc gap": {"bar": "missed, with an error in a change of 23%, against a bar of 9% and 39% for predicting no change", "least_change_taken_as_resolved": "26%"}, "mean bond length": {"bar": "missed, with an error in a change of 2.7% among films, against a bar of 2% and 22% for predicting no change", "least_change_taken_as_resolved": "4%"}, "mean coordination number": {"bar": "missed, with an error in a change of 13% (15% among films), against a bar of 10% and 69% for predicting no change", "least_change_taken_as_resolved": "17%"}}}, "known_limit": "In the comparison with measurements, five of nine films with much La or Zr had a calculated κ of 1.6 to 1.8 times the measured one, though two of LaLuO₃ had a third too little. So a rise in κ that comes from adding either may not be real.", "atoms_in_the_cell": {"Hf": 22, "N": 18, "O": 47, "Zr": 15}, "density_g_per_cm3": 7.862, "youngs_modulus_gpa": 147.218, "mean_coordination": 6.054, "mean_bond_length_angstrom": 2.126, "formation_energy_ev_per_atom": -3.08, "static_dielectric_constant": 22.761, "refractive_index": 2.331, "tauc_gap_ev": 3.412, "bulk_modulus_gpa": 134.225, "shear_modulus_gpa": 55.883, "electronic_dielectric_constant": 5.151, "hse06_gap_between_levels_at_gamma_ev": 3.32, "failures": [], "structure_from_the_learned_potential": {"cubic_cell_side_angstrom": 11.0, "positions_angstrom": {"Hf": [[3.621, 3.813, 8.368], [7.379, 10.104, 10.526], [0.263, 3.794, 8.847], [2.892, 8.913, 5.1], [9.4, 5.928, 6.459], [0.475, 5.685, 2.965], [6.661, 3.522, 5.397], [1.368, 8.824, 7.887], [4.696, 9.395, 8.099], [10.196, 8.394, 4.861], [6.798, 2.099, 2.19], [9.531, 2.532, 3.613], [5.604, 6.502, 10.435], [4.56, 6.401, 6.459], [1.29, 6.176, 5.877], [10.973, 9.859, 10.499], [1.362, 6.135, 10.804], [4.394, 6.666, 2.632], [2.375, 0.686, 7.952], [3.515, 4.003, 4.669], [3.107, 8.834, 10.943], [4.105, 0.749, 4.793]], "N": [[10.341, 6.13, 4.663], [1.596, 4.559, 1.271], [3.914, 4.668, 2.827], [1.375, 8.099, 9.877], [10.612, 2.824, 10.698], [10.501, 5.47, 10.072], [10.296, 1.821, 5.344], [3.259, 8.142, 7.065], [3.086, 5.045, 6.647], [5.472, 3.388, 7.404], [5.929, 6.115, 1.384], [0.074, 7.679, 6.856], [10.802, 10.11, 3.665], [9.25, 10.939, 0.134], [1.859, 10.532, 6.29], [7.234, 7.981, 10.751], [7.616, 3.334, 3.642], [1.276, 7.843, 4.283]], "O": [[5.687, 10.826, 9.356], [9.837, 2.331, 8.288], [0.334, 1.694, 2.804], [10.459, 8.917, 1.225], [0.07, 4.926, 7.134], [8.155, 2.856, 0.785], [8.019, 4.446, 6.689], [3.806, 7.074, 4.655], [7.192, 2.618, 9.221], [1.647, 10.163, 0.673], [5.897, 7.954, 3.209], [3.451, 8.482, 2.096], [4.074, 1.843, 9.044], [6.463, 9.042, 7.352], [4.668, 8.239, 9.757], [4.698, 9.773, 4.668], [7.328, 1.607, 6.303], [1.095, 7.101, 1.655], [4.993, 2.543, 4.826], [5.695, 6.213, 8.151], [5.458, 5.126, 5.164], [10.252, 4.083, 2.417], [7.632, 5.273, 10.234], [2.089, 4.704, 9.492], [8.46, 7.646, 5.831], [2.55, 10.56, 3.632], [8.105, 0.154, 8.61], [2.537, 2.078, 4.744], [5.24, 2.767, 1.085], [4.793, 4.561, 9.936], [8.792, 8.395, 3.293], [3.509, 6.518, 0.359], [6.679, 0.822, 0.406], [1.634, 4.824, 4.326], [5.425, 0.728, 3.105], [2.87, 2.216, 0.499], [4.377, 10.355, 0.745], [7.126, 9.658, 1.698], [9.088, 6.377, 1.257], [9.463, 10.058, 6.279], [4.415, 0.381, 6.899], [3.087, 10.218, 9.176], [1.821, 2.62, 7.999], [8.493, 0.981, 2.855], [8.466, 6.721, 8.173], [9.478, 8.874, 9.335], [0.63, 10.736, 8.712]], "Zr": [[8.407, 8.792, 7.478], [1.013, 2.651, 1.172], [9.197, 10.147, 2.292], [8.866, 1.723, 10.138], [4.657, 1.15, 10.915], [6.897, 4.526, 8.433], [6.068, 1.441, 7.95], [9.202, 1.03, 6.844], [5.189, 9.769, 2.601], [7.43, 7.473, 1.873], [9.309, 4.461, 0.597], [9.006, 7.009, 10.082], [0.899, 0.67, 4.602], [3.738, 4.211, 0.881], [1.217, 9.064, 2.485]]}}, "structure_relaxed_by_dft": {"cubic_cell_side_angstrom": 10.998, "positions_angstrom": {"Hf": [[3.6, 3.791, 8.378], [7.343, 10.099, 10.521], [0.251, 3.773, 8.854], [2.868, 8.88, 5.07], [9.362, 5.93, 6.46], [0.542, 5.75, 2.982], [6.669, 3.516, 5.406], [1.358, 8.827, 7.869], [4.687, 9.391, 8.077], [10.196, 8.391, 4.853], [6.806, 2.106, 2.212], [9.554, 2.576, 3.62], [5.606, 6.515, 10.415], [4.555, 6.4, 6.463], [1.27, 6.09, 5.93], [10.966, 9.876, 10.487], [1.383, 6.145, 10.773], [4.399, 6.668, 2.638], [2.37, 0.68, 7.957], [3.528, 3.989, 4.689], [3.113, 8.837, 10.922], [4.121, 0.739, 4.787]], "N": [[10.317, 6.092, 4.662], [1.593, 4.584, 1.275], [3.896, 4.677, 2.834], [1.371, 8.119, 9.868], [10.602, 2.824, 10.711], [10.509, 5.466, 10.062], [10.304, 1.838, 5.359], [3.235, 8.108, 7.054], [3.088, 5.021, 6.649], [5.442, 3.363, 7.387], [5.924, 6.099, 1.379], [0.085, 7.659, 6.85], [10.803, 10.098, 3.67], [9.237, 10.937, 0.127], [1.859, 10.497, 6.285], [7.234, 7.982, 10.756], [7.626, 3.355, 3.646], [1.259, 7.767, 4.212]], "O": [[5.672, 10.817, 9.355], [9.786, 2.369, 8.307], [0.337, 1.701, 2.823], [10.473, 8.955, 1.228], [0.04, 4.911, 7.138], [8.153, 2.889, 0.812], [7.983, 4.447, 6.728], [3.825, 7.074, 4.654], [7.13, 2.587, 9.247], [1.664, 10.177, 0.649], [5.908, 7.948, 3.216], [3.467, 8.483, 2.089], [4.048, 1.821, 9.034], [6.461, 9.02, 7.363], [4.679, 8.251, 9.742], [4.666, 9.754, 4.657], [7.334, 1.615, 6.302], [1.121, 7.131, 1.593], [5.015, 2.523, 4.807], [5.665, 6.203, 8.162], [5.442, 5.108, 5.165], [10.27, 4.127, 2.437], [7.629, 5.285, 10.223], [2.09, 4.707, 9.483], [8.475, 7.669, 5.827], [2.531, 10.539, 3.624], [8.088, 0.131, 8.595], [2.557, 2.06, 4.757], [5.245, 2.764, 1.104], [4.82, 4.541, 9.925], [8.789, 8.407, 3.292], [3.525, 6.523, 0.322], [6.698, 0.843, 0.402], [1.653, 4.811, 4.346], [5.434, 0.708, 3.106], [2.877, 2.234, 0.49], [4.415, 10.346, 0.726], [7.132, 9.665, 1.687], [9.096, 6.407, 1.24], [9.504, 10.064, 6.29], [4.413, 0.348, 6.893], [3.08, 10.194, 9.158], [1.801, 2.61, 8.011], [8.514, 1.016, 2.846], [8.451, 6.756, 8.158], [9.501, 8.867, 9.337], [0.638, 10.774, 8.719]], "Zr": [[8.417, 8.813, 7.483], [1.024, 2.665, 1.184], [9.194, 10.168, 2.297], [8.829, 1.732, 10.179], [4.667, 1.157, 10.912], [6.839, 4.49, 8.467], [6.053, 1.421, 7.934], [9.202, 1.037, 6.859], [5.194, 9.755, 2.598], [7.436, 7.473, 1.875], [9.329, 4.482, 0.626], [9.008, 6.998, 10.07], [0.892, 0.668, 4.62], [3.776, 4.222, 0.888], [1.222, 9.078, 2.45]]}}, "run_times": ["melt and quench on the learned potential PET-MAD-S 1.6 (with VASP's single points, to correct its pressure), 6 runs (97 to 105 atoms): 3,573 to 10,394 s each on 4 vCPUs (AMD EPYC, Intel Xeon).", "r²SCAN+rVV10 relaxation in VASP, 6 runs (97 to 105 atoms): 445 to 2,158 s each on 16 vCPUs (AMD EPYC).", "r²SCAN response to a field in VASP, 4 runs (97 to 105 atoms): 1,060 to 1,370 s each on 16 vCPUs (AMD EPYC, Intel Xeon).", "r²SCAN+rVV10 force constants in VASP, 4 runs (97 to 105 atoms): 473 to 813 s each on 16 vCPUs (AMD EPYC, Intel Xeon).", "r²SCAN+rVV10 elastic constants in VASP, 6 runs (97 to 105 atoms): 803 to 1,393 s each on 16 vCPUs (AMD EPYC, Intel Xeon).", "HSE06 levels in VASP, 4 runs (97 to 105 atoms): 221 to 474 s each on 16 vCPUs (AMD EPYC, Intel Xeon).", "r²SCAN optical spectrum in VASP, 4 runs (97 to 105 atoms): 551 to 1,331 s each on 16 vCPUs (AMD EPYC, Intel Xeon)."]}